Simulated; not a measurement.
{"formula": "Pd7Pt2Ga2", "space_group": "Imm2", "property": "plasma frequency and Fermi velocity", "method": {"name": "r²SCAN", "program": "The DFT code and BoltzTraP2 26.3.1", "known_error": "In our tests on 28 metals, its plasma frequencies missed the measured ones by 13% in the median and were mostly too high, most of all in the magnets Fe and FeSn, at 1.7 and 2.6 times the measured."}, "notes": ["BoltzTraP2 interpolated the bands from 4163 irreducible k-points. The sums over the Fermi surface are at 300 K, without spin–orbit coupling. The plasma frequency is Drude's, unscreened. All electrons are taken to have one mean free path λ, which isn't calculated. Correlations that make electrons heavier are left out."], "values": {"plasma_frequency_eV": 3.26, "rms_fermi_velocity_1e5_m_per_s": 3.16, "resistivity_times_mean_free_path_1e-16_ohm_m2": 16.9, "lowest_plasma_frequency_eV": 2.82, "highest_plasma_frequency_eV": 3.76, "resistivity_times_mean_free_path_along_best_axis_1e-16_ohm_m2": 13.0, "resistivity_times_mean_free_path_along_worst_axis_1e-16_ohm_m2": 22.0}, "structure": {"cell": {"a": 4.018, "b": 11.967, "c": 6.932}, "sites": [["Pd", "2a", 0, 0, 0], ["Pd", "4d", 0, 0.1534, 0.304], ["Pd", "4d", 0, 0.3401, 0.527], ["Pd", "4d", 0, 0.3405, 0.0821], ["Pt", "2a", 0, 0, 0.6032], ["Pt", "2b", 0, 0.5, 0.8048], ["Ga", "4d", 0, 0.1882, 0.8036]], "relaxed_in": "r²SCAN", "starting_structure": "a calculated one from the Alexandria database"}, "ground_state": {"method": "r²SCAN", "program": "dft", "energy_above_hull_meV_per_atom": 32, "magnetic_order": "none"}, "notes_on_the_results": {"notes": ["The plasma frequency is 3.76 eV along a, 3.13 along b and 2.82 along c, with a root mean square of 3.26. On their own k-mesh, these sums have 0.62 states per eV and atom at the Fermi level.", "The resistivity times λ is 13.0 × 10⁻¹⁶ Ω m² along a, 17.9 along b and 22.0 along c, with a harmonic mean of 16.9."]}, "run_times": {"this_property": ["r²SCAN single point with band energies, 14 runs (11 atoms, 300 k-points): from 13 s (bands at 93 k-points) to 2.2 min (bands at 757 k-points) on 16 vCPUs, summing to 13 min.", "BoltzTraP2, band interpolation and Boltzmann transport, 4 runs (11 atoms, 8 bands): from 7 s (93 irreducible k-points) to 16 s (1,513 irreducible k-points) on 4 vCPUs (Intel Xeon), summing to 43 s.", "BoltzTraP2, band interpolation and Boltzmann transport (11 atoms, 8 bands, 4,163 irreducible k-points): 56 s on 32 vCPUs (AMD EPYC).", "Together these used 4.1 vCPU-hours."]}}